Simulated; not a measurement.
{"material": "amorphous Sc₀.₇Ga₀.₃O₁.₅ on GaN", "family": "amorphous insulators on GaN and silicon carbide", "design": {"channel": "GaN", "host": "Sc", "guest": "Ga", "share": 0.3, "nitrogen": 0}, "what": "one periodic stack of amorphous Sc₀.₇Ga₀.₃O₁.₅ and GaN(0001), with two interfaces", "formula": "Ga134Sc32H18N120O78", "method": "Quenched from the melt with the learned potential PET-MAD, and partly relaxed in r²SCAN with the channel's inner planes held. The barriers use this stack's line-up, HSE06 edges for the channel, and dielectric-dependent PBE0 edges for the vibrating glass. The channel is two mirrored halves, whose backs are capped with hydrogen and face each other across a gap.", "check_against_measurements": {"summary": "Barriers for holes were compared with 18 photoemission values from three groups, mostly of simple oxides on GaN. A change of insulator within one group's values was 0.63 eV off, against 1.03 eV for predicting no change, but among the metal oxides alone it was hardly better than predicting no change. Barriers for electrons failed the same check (1.6 eV off, no better than no change), and oxynitrides, the interface's own dipole and the other properties are unchecked.", "properties": {"barrier for holes": {"bar": "missed, with an error in a change of 0.63 eV, where 0.5 was allowed and predicting no change gives 1.03", "least_change_taken_as_resolved": "0.65 eV"}}, "failed": {"barrier for electrons": "an error in a change of 1.63 eV, against a bar of 0.50 and 1.60 for predicting no change"}}, "known_limit": "Against 12 measured cases on GaN and SiC, ten of this method's conduction edges were within about 0.8 eV, as often high as low. MgO's was about 3 eV too low, and that of an oxide of Al and Ti 1.5 eV too high. So a change in the barrier for electrons between insulators was no better than predicting none.", "caveats": ["By our own rule, a cell is partly crystallised if its cations' strongest Bragg peak is over half a perfect crystal's. Glassy ones have 0.15 to 0.4 of it, and some lie between.", "The hybrid's gaps of these glasses can miss those of real films by about 2 eV either way. Silica's is 9.9 eV against a measured 8.9 (Afanas'ev and Stesmans, 2000), and MgO's barriers on GaN are 2.3 eV for holes and 0.1 for electrons, against a measured 1.2 and 2.8 (Supardan and colleagues, 2019)."], "quench_ps": 13.8, "partly_crystallised": false, "strongest_bragg_peak_of_the_cations": 0.241, "barriers_ev": {"electrons": 1.935, "holes": 0.618}, "r2scan_gap_at_one_k_point_ev": 2.167, "largest_force_left_ev_angstrom": 0.087, "structure_from_learned_potential": {"lattice_angstrom": [[9.567, 5.524, 0.0], [-9.567, 5.524, 0.0], [0.0, 0.0, 46.779]], "sites_fractional": [["Ga", 0.0003, 0.5018, 0.5986], ["Ga", 0.1646, 0.8323, 0.5995], ["Ga", 0.9979, 0.0037, 0.5926], ["Ga", 0.1604, 0.3337, 0.6016], ["Ga", 0.3374, 0.6724, 0.5997], ["Ga", 0.3317, 0.1687, 0.6012], ["Ga", 0.4996, 0.4994, 0.6026], ["Ga", 0.6637, 0.831, 0.601], ["Ga", 0.4999, 0.9997, 0.5979], ["Ga", 0.6648, 0.3363, 0.6002], ["Ga", 0.8266, 0.6657, 0.5991], ["Ga", 0.8266, 0.1711, 0.6006], ["N", 0.1674, 0.6688, 0.5856], ["N", 0.3294, 0.0005, 0.587], ["N", 0.1654, 0.1704, 0.586], ["N", 0.3312, 0.4993, 0.5882], ["N", 0.5016, 0.8344, 0.5848], ["N", 0.4963, 0.3334, 0.5864], ["N", 0.6612, 0.6646, 0.5859], ["N", 0.8303, 0.0033, 0.5868], ["N", 0.6637, 0.1704, 0.5851], ["N", 0.8337, 0.5024, 0.5861], ["N", 0.9976, 0.8348, 0.5864], ["N", 0.9974, 0.3331, 0.5859], ["Ga", 0.1673, 0.6666, 0.5441], ["Ga", 0.3331, 0.0006, 0.5447], ["Ga", 0.1688, 0.1694, 0.5437], ["Ga", 0.3337, 0.5, 0.5455], ["Ga", 0.5001, 0.8331, 0.5439], ["Ga", 0.4999, 0.3339, 0.5449], ["Ga", 0.6648, 0.6658, 0.5446], ["Ga", 0.8304, 0.0003, 0.544], ["Ga", 0.6666, 0.1678, 0.5441], ["Ga", 0.8331, 0.4995, 0.5443], ["Ga", 0.9997, 0.8318, 0.5436], ["Ga", 0.9999, 0.333, 0.5445], ["N", 0.0, 0.5, 0.5306], ["N", 0.1667, 0.8333, 0.5306], ["N", 0.0, 0.0, 0.5306], ["N", 0.1667, 0.3333, 0.5306], ["N", 0.3333, 0.6667, 0.5306], ["N", 0.3333, 0.1667, 0.5306], ["N", 0.5, 0.5, 0.5306], ["N", 0.6667, 0.8333, 0.5306], ["N", 0.5, 0.0, 0.5306], ["N", 0.6667, 0.3333, 0.5306], ["N", 0.8333, 0.6667, 0.5306], ["N", 0.8333, 0.1667, 0.5306], ["Ga", 0.0, 0.5, 0.4887], ["Ga", 0.1667, 0.8333, 0.4887], ["Ga", 0.0, 0.0, 0.4887], ["Ga", 0.1667, 0.3333, 0.4887], ["Ga", 0.3333, 0.6667, 0.4887], ["Ga", 0.3333, 0.1667, 0.4887], ["Ga", 0.5, 0.5, 0.4887], ["Ga", 0.6667, 0.8333, 0.4887], ["Ga", 0.5, 0.0, 0.4887], ["Ga", 0.6667, 0.3333, 0.4887], ["Ga", 0.8333, 0.6667, 0.4887], ["Ga", 0.8333, 0.1667, 0.4887], ["N", 0.1667, 0.6667, 0.4751], ["N", 0.3333, 1.0, 0.4751], ["N", 0.1667, 0.1667, 0.4751], ["N", 0.3333, 0.5, 0.4751], ["N", 0.5, 0.8333, 0.4751], ["N", 0.5, 0.3333, 0.4751], ["N", 0.6667, 0.6667, 0.4751], ["N", 0.8333, 1.0, 0.4751], ["N", 0.6667, 0.1667, 0.4751], ["N", 0.8333, 0.5, 0.4751], ["N", 0.0, 0.8333, 0.4751], ["N", 1.0, 0.3333, 0.4751], ["Ga", 0.1667, 0.6667, 0.4332], ["Ga", 0.3333, 1.0, 0.4332], ["Ga", 0.1667, 0.1667, 0.4332], ["Ga", 0.3333, 0.5, 0.4332], ["Ga", 0.5, 0.8333, 0.4332], ["Ga", 0.5, 0.3333, 0.4332], ["Ga", 0.6667, 0.6667, 0.4332], ["Ga", 0.8333, 1.0, 0.4332], ["Ga", 0.6667, 0.1667, 0.4332], ["Ga", 0.8333, 0.5, 0.4332], ["Ga", 0.0, 0.8333, 0.4332], ["Ga", 1.0, 0.3333, 0.4332], ["N", 0.0, 0.5, 0.4195], ["N", 0.1667, 0.8333, 0.4195], ["N", 0.0, 0.0, 0.4195], ["N", 0.1667, 0.3333, 0.4195], ["N", 0.3333, 0.6667, 0.4195], ["N", 0.3333, 0.1667, 0.4195], ["N", 0.5, 0.5, 0.4195], ["N", 0.6667, 0.8333, 0.4195], ["N", 0.5, 0.0, 0.4195], ["N", 0.6667, 0.3333, 0.4195], ["N", 0.8333, 0.6667, 0.4195], ["N", 0.8333, 0.1667, 0.4195], ["Ga", 0.0, 0.5, 0.3777], ["Ga", 0.1667, 0.8333, 0.3777], ["Ga", 0.0, 0.0, 0.3777], ["Ga", 0.1667, 0.3333, 0.3777], ["Ga", 0.3333, 0.6667, 0.3777], ["Ga", 0.3333, 0.1667, 0.3777], ["Ga", 0.5, 0.5, 0.3777], ["Ga", 0.6667, 0.8333, 0.3777], ["Ga", 0.5, 0.0, 0.3777], ["Ga", 0.6667, 0.3333, 0.3777], ["Ga", 0.8333, 0.6667, 0.3777], ["Ga", 0.8333, 0.1667, 0.3777], ["N", 0.1667, 0.6667, 0.364], ["N", 0.3333, 1.0, 0.364], ["N", 0.1667, 0.1667, 0.364], ["N", 0.3333, 0.5, 0.364], ["N", 0.5, 0.8333, 0.364], ["N", 0.5, 0.3333, 0.364], ["N", 0.6667, 0.6667, 0.364], ["N", 0.8333, 1.0, 0.364], ["N", 0.6667, 0.1667, 0.364], ["N", 0.8333, 0.5, 0.364], ["N", 0.0, 0.8333, 0.364], ["N", 1.0, 0.3333, 0.364], ["H", 0.3333, 1.0, 0.3422], ["H", 0.1667, 0.1667, 0.3422], ["H", 0.3333, 0.5, 0.3422], ["H", 0.5, 0.8333, 0.3422], ["H", 0.6667, 0.6667, 0.3422], ["H", 0.6667, 0.1667, 0.3422], ["H", 0.8333, 0.5, 0.3422], ["H", 0.0, 0.8333, 0.3422], ["H", 1.0, 0.3333, 0.3422], ["Ga", 0.9988, 0.4995, 0.0005], ["Ga", 0.1702, 0.8283, 0.001], ["Ga", 0.0062, 0.0005, 0.9983], ["Ga", 0.1698, 0.3321, 0.0006], ["Ga", 0.3341, 0.662, 0.9982], ["Ga", 0.3393, 0.1662, 0.001], ["Ga", 0.501, 0.4944, 0.9988], ["Ga", 0.6853, 0.8245, 0.999], ["Ga", 0.5032, 0.9995, 0.0063], ["Ga", 0.6703, 0.3423, 0.0006], ["Ga", 0.8292, 0.6762, 0.0003], ["Ga", 0.8365, 0.1652, 1.0], ["N", 0.171, 0.6633, 0.0138], ["N", 0.335, 0.9943, 0.0153], ["N", 0.1703, 0.1656, 0.0139], ["N", 0.3366, 0.4996, 0.0131], ["N", 0.5098, 0.8312, 0.0096], ["N", 0.5018, 0.3326, 0.0146], ["N", 0.6581, 0.6555, 0.0162], ["N", 0.8382, 0.9994, 0.013], ["N", 0.6699, 0.1699, 0.0131], ["N", 0.8379, 0.5102, 0.0141], ["N", 0.0053, 0.8346, 0.0132], ["N", 0.0014, 0.3327, 0.0138], ["Ga", 0.1671, 0.6659, 0.0555], ["Ga", 0.3321, 0.9995, 0.0567], ["Ga", 0.1667, 0.1663, 0.0554], ["Ga", 0.3343, 0.4997, 0.055], ["Ga", 0.5011, 0.8307, 0.0552], ["Ga", 0.5003, 0.3341, 0.0557], ["Ga", 0.6653, 0.6644, 0.0566], ["Ga", 0.8345, 1.0, 0.0551], ["Ga", 0.6688, 0.1691, 0.056], ["Ga", 0.8344, 0.5023, 0.0555], ["Ga", 0.0004, 0.8337, 0.0552], ["Ga", 0.0008, 0.3337, 0.0554], ["N", 0.0, 0.5, 0.0692], ["N", 0.1667, 0.8333, 0.0692], ["N", 0.0, 0.0, 0.0692], ["N", 0.1667, 0.3333, 0.0692], ["N", 0.3333, 0.6667, 0.0692], ["N", 0.3333, 0.1667, 0.0692], ["N", 0.5, 0.5, 0.0692], ["N", 0.6667, 0.8333, 0.0692], ["N", 0.5, 0.0, 0.0692], ["N", 0.6667, 0.3333, 0.0692], ["N", 0.8333, 0.6667, 0.0692], ["N", 0.8333, 0.1667, 0.0692], ["Ga", 0.0, 0.5, 0.111], ["Ga", 0.1667, 0.8333, 0.111], ["Ga", 0.0, 0.0, 0.111], ["Ga", 0.1667, 0.3333, 0.111], ["Ga", 0.3333, 0.6667, 0.111], ["Ga", 0.3333, 0.1667, 0.111], ["Ga", 0.5, 0.5, 0.111], ["Ga", 0.6667, 0.8333, 0.111], ["Ga", 0.5, 0.0, 0.111], ["Ga", 0.6667, 0.3333, 0.111], ["Ga", 0.8333, 0.6667, 0.111], ["Ga", 0.8333, 0.1667, 0.111], ["N", 0.1667, 0.6667, 0.1247], ["N", 0.3333, 1.0, 0.1247], ["N", 0.1667, 0.1667, 0.1247], ["N", 0.3333, 0.5, 0.1247], ["N", 0.5, 0.8333, 0.1247], ["N", 0.5, 0.3333, 0.1247], ["N", 0.6667, 0.6667, 0.1247], ["N", 0.8333, 1.0, 0.1247], ["N", 0.6667, 0.1667, 0.1247], ["N", 0.8333, 0.5, 0.1247], ["N", 0.0, 0.8333, 0.1247], ["N", 1.0, 0.3333, 0.1247], ["Ga", 0.1667, 0.6667, 0.1666], ["Ga", 0.3333, 1.0, 0.1666], ["Ga", 0.1667, 0.1667, 0.1666], ["Ga", 0.3333, 0.5, 0.1666], ["Ga", 0.5, 0.8333, 0.1666], ["Ga", 0.5, 0.3333, 0.1666], ["Ga", 0.6667, 0.6667, 0.1666], ["Ga", 0.8333, 1.0, 0.1666], ["Ga", 0.6667, 0.1667, 0.1666], ["Ga", 0.8333, 0.5, 0.1666], ["Ga", 0.0, 0.8333, 0.1666], ["Ga", 1.0, 0.3333, 0.1666], ["N", 0.0, 0.5, 0.1802], ["N", 0.1667, 0.8333, 0.1802], ["N", 0.0, 0.0, 0.1802], ["N", 0.1667, 0.3333, 0.1802], ["N", 0.3333, 0.6667, 0.1802], ["N", 0.3333, 0.1667, 0.1802], ["N", 0.5, 0.5, 0.1802], ["N", 0.6667, 0.8333, 0.1802], ["N", 0.5, 0.0, 0.1802], ["N", 0.6667, 0.3333, 0.1802], ["N", 0.8333, 0.6667, 0.1802], ["N", 0.8333, 0.1667, 0.1802], ["Ga", 0.0, 0.5, 0.2221], ["Ga", 0.1667, 0.8333, 0.2221], ["Ga", 0.0, 0.0, 0.2221], ["Ga", 0.1667, 0.3333, 0.2221], ["Ga", 0.3333, 0.6667, 0.2221], ["Ga", 0.3333, 0.1667, 0.2221], ["Ga", 0.5, 0.5, 0.2221], ["Ga", 0.6667, 0.8333, 0.2221], ["Ga", 0.5, 0.0, 0.2221], ["Ga", 0.6667, 0.3333, 0.2221], ["Ga", 0.8333, 0.6667, 0.2221], ["Ga", 0.8333, 0.1667, 0.2221], ["N", 0.1667, 0.6667, 0.2358], ["N", 0.3333, 1.0, 0.2358], ["N", 0.1667, 0.1667, 0.2358], ["N", 0.3333, 0.5, 0.2358], ["N", 0.5, 0.8333, 0.2358], ["N", 0.5, 0.3333, 0.2358], ["N", 0.6667, 0.6667, 0.2358], ["N", 0.8333, 1.0, 0.2358], ["N", 0.6667, 0.1667, 0.2358], ["N", 0.8333, 0.5, 0.2358], ["N", 0.0, 0.8333, 0.2358], ["N", 1.0, 0.3333, 0.2358], ["H", 0.3333, 1.0, 0.2576], ["H", 0.1667, 0.1667, 0.2576], ["H", 0.3333, 0.5, 0.2576], ["H", 0.5, 0.8333, 0.2576], ["H", 0.6667, 0.6667, 0.2576], ["H", 0.6667, 0.1667, 0.2576], ["H", 0.8333, 0.5, 0.2576], ["H", 0.0, 0.8333, 0.2576], ["H", 1.0, 0.3333, 0.2576], ["O", 0.053, 0.864, 0.9108], ["O", 0.0216, 0.0868, 0.9047], ["O", 0.3024, 0.1793, 0.6393], ["O", 0.1642, 0.6749, 0.6928], ["Sc", 0.8746, 0.052, 0.8729], ["O", 0.5387, 0.5154, 0.7022], ["Sc", 0.1331, 0.4845, 0.7145], ["Ga", 0.5505, 0.8754, 0.6571], ["O", 0.7639, 0.8578, 0.899], ["O", 0.5171, 0.9442, 0.8937], ["O", 0.3632, 0.8006, 0.8394], ["O", 0.1631, 0.8695, 0.7234], ["O", 0.2494, 0.4271, 0.901], ["O", 0.8585, 0.9845, 0.7352], ["Sc", 0.3154, 0.9529, 0.8289], ["O", 0.1177, 0.0681, 0.7541], ["Sc", 0.7913, 0.3472, 0.7237], ["Sc", 0.9806, 0.8594, 0.823], ["O", 0.9515, 0.3624, 0.6931], ["O", 0.816, 0.671, 0.6381], ["O", 0.5111, 0.6688, 0.864], ["O", 0.8885, 0.6331, 0.6867], ["O", 0.3991, 0.6294, 0.7955], ["Ga", 0.28, 0.6255, 0.823], ["Sc", 0.3799, 0.4588, 0.8661], ["O", 0.9819, 0.5335, 0.8588], ["O", 0.8414, 0.6848, 0.8531], ["Sc", 0.8778, 0.8435, 0.93], ["Ga", 0.9826, 0.3338, 0.6557], ["Sc", 0.0229, 0.9608, 0.7197], ["O", 0.9076, 0.7675, 0.7374], ["O", 0.1649, 0.2752, 0.7955], ["O", 0.1772, 0.9875, 0.8039], ["Sc", 0.6218, 0.1733, 0.6631], ["O", 0.1362, 0.3189, 0.6416], ["O", 0.702, 0.3849, 0.9631], ["Sc", 0.3216, 0.366, 0.665], ["O", 0.9586, 0.312, 0.9144], ["O", 0.5891, 0.7656, 0.7412], ["Ga", 0.0661, 0.6258, 0.7797], ["Sc", 0.2734, 0.458, 0.7699], ["O", 0.8423, 0.1707, 0.9607], ["O", 0.117, 0.6254, 0.9068], ["O", 0.3986, 0.3828, 0.7614], ["O", 0.3083, 0.6375, 0.9582], ["O", 0.952, 0.662, 0.8027], ["O", 0.7859, 0.7775, 0.9704], ["O", 0.4749, 0.7898, 0.6926], ["Ga", 0.7402, 0.9831, 0.8081], ["O", 0.1338, 0.7986, 0.6393], ["O", 0.5045, 0.4933, 0.9588], ["O", 0.095, 0.3415, 0.7451], ["O", 0.6615, 0.3483, 0.6392], ["Sc", 0.5677, 0.1375, 0.7656], ["O", 0.1832, 0.8197, 0.9612], ["Ga", 0.1529, 0.6509, 0.9447], ["O", 0.3859, 0.1359, 0.7517], ["Sc", 0.4972, 0.1079, 0.8965], ["Sc", 0.6887, 0.6719, 0.8806], ["O", 0.7976, 0.6332, 0.9143], ["O", 0.5002, 0.4832, 0.6421], ["Sc", 0.4381, 0.7867, 0.7678], ["Sc", 0.0756, 0.4382, 0.8825], ["O", 0.6475, 0.3384, 0.7507], ["O", 0.033, 0.0176, 0.9587], ["O", 0.9945, 0.0055, 0.8499], ["Sc", 0.7671, 0.7942, 0.7572], ["O", 0.996, 0.5505, 0.7426], ["Sc", 0.4803, 0.3253, 0.7267], ["O", 0.2812, 0.4894, 0.6895], ["O", 0.6442, 0.3288, 0.6942], ["O", 0.217, 0.4753, 0.8473], ["O", 0.9641, 0.2514, 0.859], ["O", 0.1842, 0.3321, 0.9609], ["O", 0.71, 0.3716, 0.8284], ["O", 0.6587, 0.2886, 0.912], ["O", 0.3087, 0.0884, 0.9065], ["O", 0.667, 0.0411, 0.6838], ["O", 0.3484, 0.7099, 0.6385], ["Sc", 0.039, 0.3149, 0.8209], ["O", 0.3608, 0.1419, 0.964], ["Ga", 0.8567, 0.5401, 0.8334], ["Sc", 0.821, 0.3233, 0.9394], ["O", 0.8852, 0.1587, 0.798], ["Ga", 0.0063, 0.6871, 0.7175], ["Ga", 0.18, 0.6648, 0.6537], ["O", 0.8202, 0.2068, 0.6387], ["Sc", 0.2262, 0.957, 0.7623], ["O", 0.6978, 0.9567, 0.8464], ["Ga", 0.5215, 0.8434, 0.8637], ["Sc", 0.3192, 0.2241, 0.79], ["Sc", 0.138, 0.0196, 0.881], ["Ga", 0.2622, 0.0757, 0.6721], ["O", 0.5899, 0.9604, 0.7875], ["O", 0.6645, 0.8296, 0.6393], ["O", 0.4555, 0.1383, 0.8026], ["Sc", 0.9973, 0.1588, 0.7633], ["O", 0.1349, 0.863, 0.8555], ["O", 0.8216, 0.8714, 0.7969], ["Sc", 0.2066, 0.002, 0.9424], ["O", 0.4013, 0.333, 0.8332], ["O", 0.031, 0.5069, 0.6381], ["Sc", 0.339, 0.4858, 0.9386], ["Sc", 0.3418, 0.8674, 0.7053], ["Ga", 0.5269, 0.268, 0.8333], ["Sc", 0.6704, 0.4996, 0.6668], ["O", 0.2446, 0.7909, 0.7801], ["O", 0.5225, 0.0059, 0.6363], ["Sc", 0.0187, 0.1982, 0.9373], ["O", 0.5269, 0.4786, 0.8959], ["O", 0.468, 0.9474, 0.7391], ["Sc", 0.6292, 0.4491, 0.929], ["O", 0.9955, 0.5015, 0.9611], ["O", 0.442, 0.1085, 0.8564], ["O", 0.3063, 0.2277, 0.696], ["O", 0.7423, 0.1659, 0.7409], ["O", 0.114, 0.5109, 0.7995], ["Ga", 0.9737, 0.7728, 0.6591], ["Sc", 0.0076, 0.6957, 0.8841], ["Sc", 0.6658, 0.9776, 0.7221], ["O", 0.3164, 0.6135, 0.7396], ["O", 0.0629, 0.9504, 0.6761], ["O", 0.3928, 0.0272, 0.6809], ["Ga", 0.4518, 0.6237, 0.7099]]}, "structure_after_r2scan": {"lattice_angstrom": [[9.567, 5.524, 0.0], [-9.567, 5.524, 0.0], [0.0, 0.0, 46.779]], "sites_fractional": [["Ga", 0.0009, 0.5016, 0.5988], ["Ga", 0.1646, 0.8317, 0.5996], ["Ga", 0.9982, 0.0036, 0.5931], ["Ga", 0.1605, 0.3331, 0.6017], ["Ga", 0.3374, 0.6721, 0.5997], ["Ga", 0.3321, 0.1688, 0.6011], ["Ga", 0.4996, 0.4987, 0.6026], ["Ga", 0.6639, 0.8309, 0.601], ["Ga", 0.5004, 0.9996, 0.598], ["Ga", 0.6648, 0.3356, 0.6003], ["Ga", 0.8268, 0.6653, 0.5993], ["Ga", 0.8271, 0.1713, 0.6006], ["N", 0.1676, 0.6685, 0.5855], ["N", 0.3296, 0.0002, 0.587], ["N", 0.1657, 0.1702, 0.5859], ["N", 0.3312, 0.499, 0.5881], ["N", 0.5017, 0.8342, 0.5847], ["N", 0.4969, 0.3333, 0.5863], ["N", 0.6617, 0.6645, 0.586], ["N", 0.8305, 0.0033, 0.5868], ["N", 0.6642, 0.1702, 0.5851], ["N", 0.8342, 0.5022, 0.5862], ["N", 0.9978, 0.8346, 0.5864], ["N", 0.9979, 0.3333, 0.5858], ["Ga", 0.1673, 0.6666, 0.5442], ["Ga", 0.3332, 0.0006, 0.5449], ["Ga", 0.1687, 0.1694, 0.5439], ["Ga", 0.3337, 0.4999, 0.5456], ["Ga", 0.5001, 0.8331, 0.544], ["Ga", 0.5, 0.334, 0.545], ["Ga", 0.6648, 0.6657, 0.5448], ["Ga", 0.8306, 0.0005, 0.5442], ["Ga", 0.6666, 0.1678, 0.5442], ["Ga", 0.8331, 0.4995, 0.5446], ["Ga", 0.9997, 0.8318, 0.5438], ["Ga", 0.0, 0.3331, 0.5446], ["N", 0.0, 0.5, 0.5306], ["N", 0.1667, 0.8333, 0.5306], ["N", 0.0, 0.0, 0.5306], ["N", 0.1667, 0.3333, 0.5306], ["N", 0.3333, 0.6667, 0.5306], ["N", 0.3333, 0.1667, 0.5306], ["N", 0.5, 0.5, 0.5306], ["N", 0.6667, 0.8333, 0.5306], ["N", 0.5, 0.0, 0.5306], ["N", 0.6667, 0.3333, 0.5306], ["N", 0.8333, 0.6667, 0.5306], ["N", 0.8333, 0.1667, 0.5306], ["Ga", 0.0, 0.5, 0.4887], ["Ga", 0.1667, 0.8333, 0.4887], ["Ga", 0.0, 0.0, 0.4887], ["Ga", 0.1667, 0.3333, 0.4887], ["Ga", 0.3333, 0.6667, 0.4887], ["Ga", 0.3333, 0.1667, 0.4887], ["Ga", 0.5, 0.5, 0.4887], ["Ga", 0.6667, 0.8333, 0.4887], ["Ga", 0.5, 0.0, 0.4887], ["Ga", 0.6667, 0.3333, 0.4887], ["Ga", 0.8333, 0.6667, 0.4887], ["Ga", 0.8333, 0.1667, 0.4887], ["N", 0.1667, 0.6667, 0.4751], ["N", 0.3333, 1.0, 0.4751], ["N", 0.1667, 0.1667, 0.4751], ["N", 0.3333, 0.5, 0.4751], ["N", 0.5, 0.8333, 0.4751], ["N", 0.5, 0.3333, 0.4751], ["N", 0.6667, 0.6667, 0.4751], ["N", 0.8333, 1.0, 0.4751], ["N", 0.6667, 0.1667, 0.4751], ["N", 0.8333, 0.5, 0.4751], ["N", 0.0, 0.8333, 0.4751], ["N", 1.0, 0.3333, 0.4751], ["Ga", 0.1667, 0.6667, 0.4332], ["Ga", 0.3333, 1.0, 0.4332], ["Ga", 0.1667, 0.1667, 0.4332], ["Ga", 0.3333, 0.5, 0.4332], ["Ga", 0.5, 0.8333, 0.4332], ["Ga", 0.5, 0.3333, 0.4332], ["Ga", 0.6667, 0.6667, 0.4332], ["Ga", 0.8333, 1.0, 0.4332], ["Ga", 0.6667, 0.1667, 0.4332], ["Ga", 0.8333, 0.5, 0.4332], ["Ga", 0.0, 0.8333, 0.4332], ["Ga", 1.0, 0.3333, 0.4332], ["N", 0.0, 0.5, 0.4195], ["N", 0.1667, 0.8333, 0.4195], ["N", 0.0, 0.0, 0.4195], ["N", 0.1667, 0.3333, 0.4195], ["N", 0.3333, 0.6667, 0.4195], ["N", 0.3333, 0.1667, 0.4195], ["N", 0.5, 0.5, 0.4195], ["N", 0.6667, 0.8333, 0.4195], ["N", 0.5, 0.0, 0.4195], ["N", 0.6667, 0.3333, 0.4195], ["N", 0.8333, 0.6667, 0.4195], ["N", 0.8333, 0.1667, 0.4195], ["Ga", 0.0, 0.5, 0.3777], ["Ga", 0.1667, 0.8333, 0.3777], ["Ga", 0.0, 0.0, 0.3777], ["Ga", 0.1667, 0.3333, 0.3777], ["Ga", 0.3333, 0.6667, 0.3777], ["Ga", 0.3333, 0.1667, 0.3777], ["Ga", 0.5, 0.5, 0.3777], ["Ga", 0.6667, 0.8333, 0.3777], ["Ga", 0.5, 0.0, 0.3777], ["Ga", 0.6667, 0.3333, 0.3777], ["Ga", 0.8333, 0.6667, 0.3777], ["Ga", 0.8333, 0.1667, 0.3777], ["N", 0.1667, 0.6667, 0.364], ["N", 0.3333, 1.0, 0.364], ["N", 0.1667, 0.1667, 0.364], ["N", 0.3333, 0.5, 0.364], ["N", 0.5, 0.8333, 0.364], ["N", 0.5, 0.3333, 0.364], ["N", 0.6667, 0.6667, 0.364], ["N", 0.8333, 1.0, 0.364], ["N", 0.6667, 0.1667, 0.364], ["N", 0.8333, 0.5, 0.364], ["N", 0.0, 0.8333, 0.364], ["N", 1.0, 0.3333, 0.364], ["H", 0.3333, 1.0, 0.3422], ["H", 0.1667, 0.1667, 0.3422], ["H", 0.3333, 0.5, 0.3422], ["H", 0.5, 0.8333, 0.3422], ["H", 0.6667, 0.6667, 0.3422], ["H", 0.6667, 0.1667, 0.3422], ["H", 0.8333, 0.5, 0.3422], ["H", 0.0, 0.8333, 0.3422], ["H", 1.0, 0.3333, 0.3422], ["Ga", 0.9975, 0.4995, 0.0003], ["Ga", 0.1685, 0.8282, 0.0007], ["Ga", 0.0053, 0.0003, 0.998], ["Ga", 0.1688, 0.3323, 0.0003], ["Ga", 0.3328, 0.662, 0.9983], ["Ga", 0.3383, 0.1661, 0.0005], ["Ga", 0.5004, 0.4945, 0.9982], ["Ga", 0.6842, 0.824, 0.9988], ["Ga", 0.5021, 0.9999, 0.0057], ["Ga", 0.6693, 0.3424, 0.0001], ["Ga", 0.8276, 0.6752, 0.9999], ["Ga", 0.8352, 0.165, 0.9996], ["N", 0.1698, 0.6635, 0.0139], ["N", 0.3338, 0.9941, 0.0151], ["N", 0.1696, 0.166, 0.0137], ["N", 0.3359, 0.4996, 0.013], ["N", 0.5087, 0.8315, 0.0099], ["N", 0.5011, 0.3328, 0.0143], ["N", 0.6576, 0.6553, 0.0161], ["N", 0.8374, 0.9993, 0.0129], ["N", 0.669, 0.1699, 0.013], ["N", 0.8369, 0.5098, 0.014], ["N", 0.0036, 0.8341, 0.0131], ["N", 0.0005, 0.3327, 0.0136], ["Ga", 0.1669, 0.6659, 0.0553], ["Ga", 0.3319, 0.9995, 0.0564], ["Ga", 0.1666, 0.1664, 0.0551], ["Ga", 0.3343, 0.4996, 0.0548], ["Ga", 0.5012, 0.8309, 0.0549], ["Ga", 0.5002, 0.3342, 0.0554], ["Ga", 0.6651, 0.6642, 0.0564], ["Ga", 0.8345, 1.0, 0.0549], ["Ga", 0.6686, 0.1691, 0.0557], ["Ga", 0.8343, 0.5025, 0.0553], ["Ga", 0.0001, 0.8335, 0.055], ["Ga", 0.0008, 0.3337, 0.0552], ["N", 0.0, 0.5, 0.0692], ["N", 0.1667, 0.8333, 0.0692], ["N", 0.0, 0.0, 0.0692], ["N", 0.1667, 0.3333, 0.0692], ["N", 0.3333, 0.6667, 0.0692], ["N", 0.3333, 0.1667, 0.0692], ["N", 0.5, 0.5, 0.0692], ["N", 0.6667, 0.8333, 0.0692], ["N", 0.5, 0.0, 0.0692], ["N", 0.6667, 0.3333, 0.0692], ["N", 0.8333, 0.6667, 0.0692], ["N", 0.8333, 0.1667, 0.0692], ["Ga", 0.0, 0.5, 0.111], ["Ga", 0.1667, 0.8333, 0.111], ["Ga", 0.0, 0.0, 0.111], ["Ga", 0.1667, 0.3333, 0.111], ["Ga", 0.3333, 0.6667, 0.111], ["Ga", 0.3333, 0.1667, 0.111], ["Ga", 0.5, 0.5, 0.111], ["Ga", 0.6667, 0.8333, 0.111], ["Ga", 0.5, 0.0, 0.111], ["Ga", 0.6667, 0.3333, 0.111], ["Ga", 0.8333, 0.6667, 0.111], ["Ga", 0.8333, 0.1667, 0.111], ["N", 0.1667, 0.6667, 0.1247], ["N", 0.3333, 1.0, 0.1247], ["N", 0.1667, 0.1667, 0.1247], ["N", 0.3333, 0.5, 0.1247], ["N", 0.5, 0.8333, 0.1247], ["N", 0.5, 0.3333, 0.1247], ["N", 0.6667, 0.6667, 0.1247], ["N", 0.8333, 1.0, 0.1247], ["N", 0.6667, 0.1667, 0.1247], ["N", 0.8333, 0.5, 0.1247], ["N", 0.0, 0.8333, 0.1247], ["N", 1.0, 0.3333, 0.1247], ["Ga", 0.1667, 0.6667, 0.1666], ["Ga", 0.3333, 1.0, 0.1666], ["Ga", 0.1667, 0.1667, 0.1666], ["Ga", 0.3333, 0.5, 0.1666], ["Ga", 0.5, 0.8333, 0.1666], ["Ga", 0.5, 0.3333, 0.1666], ["Ga", 0.6667, 0.6667, 0.1666], ["Ga", 0.8333, 1.0, 0.1666], ["Ga", 0.6667, 0.1667, 0.1666], ["Ga", 0.8333, 0.5, 0.1666], ["Ga", 0.0, 0.8333, 0.1666], ["Ga", 1.0, 0.3333, 0.1666], ["N", 0.0, 0.5, 0.1802], ["N", 0.1667, 0.8333, 0.1802], ["N", 0.0, 0.0, 0.1802], ["N", 0.1667, 0.3333, 0.1802], ["N", 0.3333, 0.6667, 0.1802], ["N", 0.3333, 0.1667, 0.1802], ["N", 0.5, 0.5, 0.1802], ["N", 0.6667, 0.8333, 0.1802], ["N", 0.5, 0.0, 0.1802], ["N", 0.6667, 0.3333, 0.1802], ["N", 0.8333, 0.6667, 0.1802], ["N", 0.8333, 0.1667, 0.1802], ["Ga", 0.0, 0.5, 0.2221], ["Ga", 0.1667, 0.8333, 0.2221], ["Ga", 0.0, 0.0, 0.2221], ["Ga", 0.1667, 0.3333, 0.2221], ["Ga", 0.3333, 0.6667, 0.2221], ["Ga", 0.3333, 0.1667, 0.2221], ["Ga", 0.5, 0.5, 0.2221], ["Ga", 0.6667, 0.8333, 0.2221], ["Ga", 0.5, 0.0, 0.2221], ["Ga", 0.6667, 0.3333, 0.2221], ["Ga", 0.8333, 0.6667, 0.2221], ["Ga", 0.8333, 0.1667, 0.2221], ["N", 0.1667, 0.6667, 0.2358], ["N", 0.3333, 1.0, 0.2358], ["N", 0.1667, 0.1667, 0.2358], ["N", 0.3333, 0.5, 0.2358], ["N", 0.5, 0.8333, 0.2358], ["N", 0.5, 0.3333, 0.2358], ["N", 0.6667, 0.6667, 0.2358], ["N", 0.8333, 1.0, 0.2358], ["N", 0.6667, 0.1667, 0.2358], ["N", 0.8333, 0.5, 0.2358], ["N", 0.0, 0.8333, 0.2358], ["N", 1.0, 0.3333, 0.2358], ["H", 0.3333, 1.0, 0.2576], ["H", 0.1667, 0.1667, 0.2576], ["H", 0.3333, 0.5, 0.2576], ["H", 0.5, 0.8333, 0.2576], ["H", 0.6667, 0.6667, 0.2576], ["H", 0.6667, 0.1667, 0.2576], ["H", 0.8333, 0.5, 0.2576], ["H", 0.0, 0.8333, 0.2576], ["H", 1.0, 0.3333, 0.2576], ["O", 0.0538, 0.865, 0.9101], ["O", 0.0285, 0.092, 0.9042], ["O", 0.3039, 0.1797, 0.6391], ["O", 0.1668, 0.6779, 0.6928], ["Sc", 0.8799, 0.0542, 0.8727], ["O", 0.5354, 0.5134, 0.7013], ["Sc", 0.135, 0.4876, 0.7146], ["Ga", 0.554, 0.8783, 0.6573], ["O", 0.7691, 0.8579, 0.8984], ["O", 0.5207, 0.9435, 0.8932], ["O", 0.369, 0.8034, 0.8388], ["O", 0.1672, 0.8746, 0.7228], ["O", 0.2571, 0.4334, 0.9005], ["O", 0.8647, 0.9918, 0.7348], ["Sc", 0.3196, 0.9549, 0.8281], ["O", 0.1228, 0.0723, 0.7539], ["Sc", 0.7944, 0.353, 0.7238], ["Sc", 0.9864, 0.8632, 0.8224], ["O", 0.9538, 0.3638, 0.693], ["O", 0.8165, 0.6704, 0.6382], ["O", 0.5172, 0.6707, 0.863], ["O", 0.8901, 0.6327, 0.687], ["O", 0.4028, 0.6316, 0.7951], ["Ga", 0.2848, 0.6278, 0.8227], ["Sc", 0.3843, 0.46, 0.8653], ["O", 0.989, 0.5364, 0.8581], ["O", 0.8489, 0.6876, 0.8531], ["Sc", 0.8769, 0.8385, 0.9296], ["Ga", 0.9841, 0.3342, 0.656], ["Sc", 0.0291, 0.9703, 0.719], ["O", 0.9131, 0.7753, 0.7368], ["O", 0.1683, 0.2787, 0.7955], ["O", 0.182, 0.9914, 0.8035], ["Sc", 0.6226, 0.1743, 0.6637], ["O", 0.1367, 0.3178, 0.6415], ["O", 0.7021, 0.3862, 0.9628], ["Sc", 0.3224, 0.366, 0.6654], ["O", 0.962, 0.3148, 0.9145], ["O", 0.5952, 0.7706, 0.7409], ["Ga", 0.0713, 0.6296, 0.7795], ["Sc", 0.277, 0.4605, 0.7697], ["O", 0.8397, 0.1704, 0.9604], ["O", 0.1203, 0.6272, 0.9067], ["O", 0.3983, 0.3809, 0.761], ["O", 0.3067, 0.6395, 0.9584], ["O", 0.9566, 0.6654, 0.8023], ["O", 0.7837, 0.776, 0.9701], ["O", 0.4763, 0.7906, 0.6923], ["Ga", 0.7459, 0.9884, 0.8079], ["O", 0.1333, 0.797, 0.6391], ["O", 0.5019, 0.4938, 0.9583], ["O", 0.0987, 0.3451, 0.745], ["O", 0.6604, 0.3466, 0.6391], ["Sc", 0.5719, 0.1407, 0.7654], ["O", 0.1785, 0.8198, 0.961], ["Ga", 0.1514, 0.6522, 0.9446], ["O", 0.3903, 0.1375, 0.7511], ["Sc", 0.4995, 0.1067, 0.896], ["Sc", 0.6926, 0.6711, 0.8799], ["O", 0.7968, 0.6319, 0.9145], ["O", 0.5001, 0.4824, 0.6419], ["Sc", 0.4434, 0.7899, 0.7676], ["Sc", 0.0808, 0.4404, 0.8823], ["O", 0.6497, 0.3419, 0.7506], ["O", 0.0312, 0.0168, 0.9585], ["O", 0.9991, 0.0074, 0.8496], ["Sc", 0.7746, 0.8037, 0.7569], ["O", 0.0005, 0.5558, 0.7423], ["Sc", 0.481, 0.3247, 0.7268], ["O", 0.2807, 0.4909, 0.6889], ["O", 0.6461, 0.3309, 0.6941], ["O", 0.2216, 0.4775, 0.8469], ["O", 0.9697, 0.254, 0.8591], ["O", 0.1813, 0.3336, 0.9607], ["O", 0.7133, 0.3758, 0.8282], ["O", 0.6603, 0.2882, 0.9118], ["O", 0.3112, 0.0871, 0.9062], ["O", 0.6702, 0.042, 0.6834], ["O", 0.3495, 0.7115, 0.6383], ["Sc", 0.0428, 0.3195, 0.8209], ["O", 0.3598, 0.1423, 0.9636], ["Ga", 0.8622, 0.543, 0.833], ["Sc", 0.822, 0.3252, 0.9389], ["O", 0.8895, 0.1644, 0.7979], ["Ga", 0.0098, 0.693, 0.7176], ["Ga", 0.1819, 0.6651, 0.654], ["O", 0.8222, 0.2085, 0.6386], ["Sc", 0.2293, 0.9604, 0.7618], ["O", 0.7032, 0.9607, 0.8462], ["Ga", 0.5267, 0.8448, 0.8629], ["Sc", 0.3202, 0.225, 0.7902], ["Sc", 0.1422, 0.0221, 0.8805], ["Ga", 0.2642, 0.0755, 0.6718], ["O", 0.5968, 0.9643, 0.7868], ["O", 0.6664, 0.8312, 0.6392], ["O", 0.4604, 0.1409, 0.8023], ["Sc", 0.0033, 0.1629, 0.7635], ["O", 0.1406, 0.8665, 0.8549], ["O", 0.8306, 0.8799, 0.7966], ["Sc", 0.2053, 0.0028, 0.9418], ["O", 0.4025, 0.3316, 0.8327], ["O", 0.0336, 0.5071, 0.6381], ["Sc", 0.3368, 0.4884, 0.9385], ["Sc", 0.3455, 0.8703, 0.7053], ["Ga", 0.5304, 0.269, 0.8332], ["Sc", 0.6706, 0.4986, 0.6669], ["O", 0.2489, 0.7945, 0.7797], ["O", 0.5253, 0.0073, 0.6362], ["Sc", 0.0168, 0.1964, 0.9372], ["O", 0.533, 0.4765, 0.894], ["O", 0.4719, 0.9496, 0.7389], ["Sc", 0.6273, 0.4471, 0.9282], ["O", 0.9945, 0.5035, 0.9611], ["O", 0.4448, 0.1095, 0.8561], ["O", 0.3031, 0.2246, 0.6961], ["O", 0.7443, 0.1707, 0.7404], ["O", 0.1189, 0.5143, 0.799], ["Ga", 0.9742, 0.7719, 0.6594], ["Sc", 0.0147, 0.6998, 0.8831], ["Sc", 0.6702, 0.9817, 0.7222], ["O", 0.3212, 0.6163, 0.7391], ["O", 0.0649, 0.9512, 0.6755], ["O", 0.3969, 0.0302, 0.6807], ["Ga", 0.4516, 0.624, 0.7092]]}, "definitions": "The barrier for holes is the channel's valence edge less the insulator's, and that for electrons is the insulator's conduction edge less the channel's. By our own rule, the glass's valence edge passes over one filled level for every 20 anions, which in oxides usually puts it 0.2 to 0.7 eV under the highest, and with nitrogen can put it further. Its conduction edge passes over up to as many empty levels that are spread over fewer than ten atoms.", "run_times": ["r²SCAN and HSE06 on the channel's crystal (4 atoms): 11 s on 16 vCPUs (Intel Xeon).", "melt, quench and vibrations of the glass with PET-MAD, 6 runs (110 atoms): 2,546 to 2,725 s each on 4 vCPUs (Intel Xeon).", "r²SCAN relaxation of the glass in the DFT code, 6 runs (110 atoms): 106 to 721 s each on 16 vCPUs (AMD EPYC, Intel Xeon).", "levels of the glass in the DFT code, once with HSE06 and twice with dielectric-dependent PBE0, 6 runs (110 atoms): 258 to 551 s each on 16 vCPUs (AMD EPYC, Intel Xeon).", "melt and quench of the insulator on the channel with PET-MAD, 10 runs (292 atoms): 1,356 to 5,800 s each on 16 vCPUs (AMD EPYC).", "r²SCAN relaxation of the stack in the DFT code, 10 runs (382 atoms): 330 to 889 s each on 16 vCPUs (AMD EPYC, Intel Xeon)."]}